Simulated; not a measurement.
{"formula": "CoGa2TiO6", "space_group": "R3", "property": "Bader charges", "method": {"name": "r²SCAN+U (U = 2.3 eV on Co and 1.4 eV on Ti), with Bader's analysis of the density", "program": "our DFT code", "known_error": "In our tests on over 100 crystals, our DFT code's and VASP's mean charges of an element differed by 0.01 e in the median, and by about 0.3 e at most, in perchlorates, where our DFT code's match a calculation with all the electrons."}, "notes": ["A Bader charge is not an oxidation state: in a salt it's usually smaller, and in an alloy it also counts how the atoms share the space.", "Our own script averages the atoms' charges, and gives any maximum of the density on a bond between two like atoms of a non-metal or metalloid to those atoms.", "The remaining notes are on the crystal's structure and ground state.", "In our tests on oxides, the gap in r²SCAN with a U missed measured ones by 0.5 eV on average, and was about as often too wide as too narrow.", "r²SCAN+U can choose the wrong magnetic order, or give one to a crystal that really has none."], "structure": {"cell": {"a": 5.047, "c": 13.611}, "sites": [["Co", "3a", 0, 0, 0], ["Ga", "3a", 0, 0, 0.2161], ["Ga", "3a", 0, 0, 0.7122], ["Ti", "3a", 0, 0, 0.5042], ["O", "9b", -0.0004, 0.3151, 0.1124], ["O", "9b", 0.049, 0.6857, 0.2751]], "relaxed_in": "r²SCAN+U (U = 2.3 eV on Co and 1.4 eV on Ti)", "starting_structure": "a calculated one from the Alexandria database"}, "values": {"mean_charges_e": {"Co": 1.42, "Ga": 2.0, "Ti": 2.38, "O": -1.3}, "mean_basin_volumes_Å3": {"Co": 9.1, "Ga": 7.2, "Ti": 6.9, "O": 11.6}}, "ground_state": {"method": "r²SCAN+U", "program": "our DFT code", "energy_above_hull_meV_per_atom": 63, "magnetic_order": "antiferromagnetic"}, "repeats": [{"of": "Bader's analysis", "report": ["The program critic2 divided VASP's r²SCAN+U density of our DFT code's structure among the atoms by Bader's method.", "VASP can't search for the lowest filling of the d orbitals, so it was started from the one that our DFT code found, and kept that.", "Bader charges, in e, as each element's mean: Co +1.42, Ga +1.99, Ti +2.37 and O −1.29."]}], "run_times": {"this_property": ["Our DFT code, r²SCAN+U single point with Bader charges (20 atoms, 256 k-points, spin-polarised): 31 s on 16 vCPUs (AMD EPYC)."]}}